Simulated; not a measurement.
{"material": "Lu3Ni6Si2", "space_group": "Im-3m (229)", "method": "Plane-wave PAW DFT in our DFT code, on a perfect, fully ordered crystal, which may really be disordered, or stable only at another pressure or temperature. The main method, r²SCAN, relaxed it at 0 K within its space group, and searched its primitive cell for a lower electronic or magnetic state. Its Fermi surface is in r²SCAN, PBEsol, LAK (the meta-GGA of Lebeda, Aschebrock and Kümmel), HSE06 and r²SCAN with spin–orbit coupling, all from that structure and any moments, with no further search. Spin–orbit coupling is left out unless it's named. The interpolated bands were cut into sheets at a row of energies, for a thermal mean at 295 K, and Chambers's formula was summed over the electrons' semiclassical orbits on them, without magnetic breakdown. Except in any section on phonons, the scattering isn't calculated. Every state is assumed to have either the same mean free path λ or the same relaxation time, whose size then cancels from the weak-field Hall coefficient. In r²SCAN, PBEsol, LAK, HSE06 and r²SCAN with spin–orbit coupling the sheets are the program's coarser ones, since the run with the usual ones failed. The Hall tensors for assumed scattering in r²SCAN, PBEsol, LAK, HSE06 and r²SCAN with spin–orbit coupling, at 295 K, and any bands' parts of them, come instead from further runs, in which our own code summed the weak-field limit of Chambers's formula over the sheets' triangles, with no orbits. Those sheets were cut at the usual accuracy.", "definitions": "The Hall tensor R is that of E = (R B) × J, and is negative for electrons. Its mean is a third of its trace. The Hall density is 1/|eR|, from that mean, and counts the carriers only for a single round pocket. ρλ is the resistivity times an equal path, and its mean is that of the mean conductivity. The Hall mobility is the size of the mean R over the mean resistivity, so in an anisotropic metal it mixes directions. It's left out where the anisotropy is extreme, or puts it above the mobility for every choice of axes. The ballistic conductance is per area of the named plane. x lies along a, y in the plane of a and b, and z at right angles to both.", "tests": "Our tests, as shares of a Hall tensor's largest component (or of 0.5e-10 m³/C, if that is more), for assumed scattering: in the main method, finer meshes and sheets moved about 4,000 metals' tensors at 0 K by a median 0.3%, about one in 100 by over 10%, and the worst by 56%. Our own sum over the triangles stands in for the orbits where the usual sheets failed, where ρλ differs over tenfold between directions, or where the tensors at 0 and 295 K lie very far apart. In PBEsol, VASP with BoltzTraP2 repeated 131 cells of up to 8 atoms within a median 2.5% for equal paths and 5% for equal times, though a tenth were over about 20% off, and the worst 73%. The finer settings moved the mean transverse magnetoresistance at 100 T nm by a median 0.3% of itself and up to 20%, where it's over 0.001%. HSE06's k-mesh is twice as coarse as the others', and neither it nor the phonons' meshes were tested.", "lab_check": "Our Hall coefficients missed their lab check, which was fixed beforehand for equal paths. In 15 nonmagnetic compounds at room temperature, two of them silicides and none an aluminide, the main method's differed from the measured ones by a median 59%, with one sign wrong, and 5 of 14 elements' signs were wrong too. For equal times the compounds' differed by 57%, with no sign wrong. With the phonons' own scattering they differed by 39%, with no sign wrong, in the 14 that gave a value. Most of the measurements are of films or were read off figures, and three doubtful ones were left out. Other studies of three of our worst misses, which we looked for only afterwards, differ from those used by up to tenfold and lie nearer to ours, so these figures may overstate our errors up to twofold.", "doubts": ["Some of these results are doubtful; see the notes after them."], "with_the_phonons'_scattering": "Its phonons weren't calculated, so its stability is unchecked too.", "Hall_coefficient_at_295_K_for_assumed_scattering_1e-10_m3_C": {"r²SCAN": {"equal_mean_free_paths": -12.9, "equal_relaxation_times": -12.2}, "PBEsol": {"equal_mean_free_paths": -7.29, "equal_relaxation_times": -1.04}, "LAK": {"equal_mean_free_paths": -19.4, "equal_relaxation_times": -24.4}, "HSE06": {"equal_mean_free_paths": -66.8, "equal_relaxation_times": -78.6}, "r²SCAN with spin–orbit coupling": {"equal_mean_free_paths": -14.6, "equal_relaxation_times": -13.3}}, "its_mean_for_equal_paths": {"sign": "All 5 methods with a value have it negative, though they share that assumption.", "range_across_methods_1e-10_m3_C": 59.5, "as_percent_of_their_mean_size": 250.0}, "from_that_mean": {"r²SCAN": {"sign": "as of electrons", "Hall_density_1e22_per_cm3": 0.482, "Hall_density_per_atom": 0.0695, "Hall_mobility_for_each_nm_of_path_cm2_V_s": 2.55}, "PBEsol": {"sign": "as of electrons", "Hall_density_1e22_per_cm3": 0.856, "Hall_density_per_atom": 0.123, "Hall_mobility_for_each_nm_of_path_cm2_V_s": 1.74}, "LAK": {"sign": "as of electrons", "Hall_density_1e22_per_cm3": 0.322, "Hall_density_per_atom": 0.0463, "Hall_mobility_for_each_nm_of_path_cm2_V_s": 3.27}, "HSE06": {"sign": "as of electrons", "Hall_density_1e22_per_cm3": 0.0934, "Hall_density_per_atom": 0.0135, "Hall_mobility_for_each_nm_of_path_cm2_V_s": 6.41}, "r²SCAN with spin–orbit coupling": {"sign": "as of electrons", "Hall_density_1e22_per_cm3": 0.429, "Hall_density_per_atom": 0.0618, "Hall_mobility_for_each_nm_of_path_cm2_V_s": 2.65}}, "by_band_in_r²SCAN_for_equal_paths": {"about": "The bands near the Fermi level, upwards in energy, but for those with next to no part. Two that a screw axis sticks together on a face of the zone count as one.", "bands": [{"percent_of_the_conductivity": 1.1, "part_of_the_mean_Hall_coefficient_1e-10_m3_C": 1.77}, {"percent_of_the_conductivity": 39.5, "part_of_the_mean_Hall_coefficient_1e-10_m3_C": 27.5}, {"percent_of_the_conductivity": 58.2, "part_of_the_mean_Hall_coefficient_1e-10_m3_C": -40.9}, {"percent_of_the_conductivity": 1.2, "part_of_the_mean_Hall_coefficient_1e-10_m3_C": -1.39}, {"percent_of_the_conductivity": 0.0, "part_of_the_mean_Hall_coefficient_1e-10_m3_C": -0.007}]}, "magnetoresistance": {"about": "The rise of the resistivity in a field, in % and to no finer than 0.001, for equal paths. It depends only on the field times the path. A mean is over fields and currents along x, y and z. These values have no lab check.", "transverse_mean": {"r²SCAN": {"100 T nm": 5.7, "1000 T nm": 130.0}, "PBEsol": {"100 T nm": 5.9, "1000 T nm": 130.0}, "LAK": {"100 T nm": 5.8, "1000 T nm": 130.0}, "HSE06": {"100 T nm": 9.5, "1000 T nm": 210.0}, "r²SCAN with spin–orbit coupling": {"100 T nm": 4.4, "1000 T nm": 130.0}}, "longitudinal_mean": {"r²SCAN": {"100 T nm": 1.4, "1000 T nm": 13.0}, "PBEsol": {"100 T nm": 1.9, "1000 T nm": 18.0}, "LAK": {"100 T nm": 1.1, "1000 T nm": 10.0}, "HSE06": {"100 T nm": 1.8, "1000 T nm": 14.0}, "r²SCAN with spin–orbit coupling": {"100 T nm": 1.0, "1000 T nm": 11.0}}}, "Fermi_surface": {"r²SCAN": {"rho_lambda_1e-16_ohm_m2": 50.8, "mean_speed_1e5_m_s": 2.49, "ballistic_conductance_1e15_S_m2": {"(001)": 0.146, "(110)": 0.147, "(111)": 0.149}}, "PBEsol": {"rho_lambda_1e-16_ohm_m2": 41.8, "mean_speed_1e5_m_s": 2.36, "ballistic_conductance_1e15_S_m2": {"(001)": 0.177, "(110)": 0.18, "(111)": 0.182}}, "LAK": {"rho_lambda_1e-16_ohm_m2": 59.3, "mean_speed_1e5_m_s": 2.53, "ballistic_conductance_1e15_S_m2": {"(001)": 0.126, "(110)": 0.126, "(111)": 0.128}}, "HSE06": {"rho_lambda_1e-16_ohm_m2": 104.0, "mean_speed_1e5_m_s": 4.17, "ballistic_conductance_1e15_S_m2": {"(001)": 0.0699, "(110)": 0.0715, "(111)": 0.0737}}, "r²SCAN with spin–orbit coupling": {"rho_lambda_1e-16_ohm_m2": 54.9, "mean_speed_1e5_m_s": 2.26, "ballistic_conductance_1e15_S_m2": {"(001)": 0.136, "(110)": 0.136, "(111)": 0.138}}}, "at_0_K": {"Hall_coefficient_1e-10_m3_C": {"r²SCAN": {"equal_mean_free_paths": -16.2, "equal_relaxation_times": -29.8}, "PBEsol": {"equal_mean_free_paths": -9.85, "equal_relaxation_times": -10.6}, "LAK": {"equal_mean_free_paths": -30.8, "equal_relaxation_times": -54.5}, "HSE06": {"equal_mean_free_paths": -191.0, "equal_relaxation_times": -199.0}, "r²SCAN with spin–orbit coupling": {"equal_mean_free_paths": -42.6, "equal_relaxation_times": -39.2}}, "largest_change_of_a_component_with_finer_meshes_and_sheets_in_r²SCAN": {"equal_mean_free_paths": {"1e-10_m3_C": 0.042, "percent_of_the_largest_component": 0.3}, "equal_relaxation_times": {"1e-10_m3_C": 0.078, "percent_of_the_largest_component": 0.3}}}, "copper_calculated_likewise": {"Hall_coefficient_at_295_K_1e-10_m3_C": {"with_the_phonons'_scattering": {"r²SCAN": -0.399, "PBEsol": -0.389, "RPBE": -0.477}, "equal_mean_free_paths": {"r²SCAN": -0.357, "PBEsol": -0.358, "LAK": -0.35, "HSE06": -0.375}, "equal_relaxation_times": {"r²SCAN": -0.452, "PBEsol": -0.453, "LAK": -0.444, "HSE06": -0.472}}, "transverse_magnetoresistance_at_100_T_nm_percent": {"r²SCAN": 0.027, "PBEsol": 0.027, "LAK": 0.027, "HSE06": 0.028}}, "structure_in_r²SCAN": {"conventional_cell": {"lengths_A": [8.591, 8.591, 8.591], "angles_deg": [90.0, 90.0, 90.0]}, "primitive_vectors_A": [[-4.2955, 4.2955, 4.2955], [4.2955, -4.2955, 4.2955], [4.2955, 4.2955, -4.2955]], "fractional_sites": [["Lu", 0.0, 0.2861, 0.2861], ["Lu", 0.0, 0.7139, 0.7139], ["Lu", 0.2861, 0.0, 0.2861], ["Lu", 0.7139, 0.0, 0.7139], ["Lu", 0.2861, 0.2861, 0.0], ["Lu", 0.7139, 0.7139, 0.0], ["Ni", 0.661, 0.3305, 0.3305], ["Ni", 0.0, 0.3305, 0.6695], ["Ni", 0.0, 0.6695, 0.3305], ["Ni", 0.339, 0.6695, 0.6695], ["Ni", 0.3305, 0.661, 0.3305], ["Ni", 0.6695, 0.0, 0.3305], ["Ni", 0.3305, 0.0, 0.6695], ["Ni", 0.6695, 0.339, 0.6695], ["Ni", 0.3305, 0.3305, 0.661], ["Ni", 0.3305, 0.6695, 0.0], ["Ni", 0.6695, 0.3305, 0.0], ["Ni", 0.6695, 0.6695, 0.339], ["Si", 0.5, 0.5, 0.5], ["Si", 0.0, 0.0, 0.5], ["Si", 0.0, 0.5, 0.0], ["Si", 0.5, 0.0, 0.0]]}, "notes_on_the_results": {"doubts": ["In HSE06 the program warned of a possible lower state, with a gap or unpaired spins, though true metals can get that warning too. None was searched for.", "In r²SCAN its bands' parts of the mean Hall coefficient for equal paths nearly cancel, so unequal scattering could change even its sign.", "In PBEsol the Hall tensor's terms change sharply with energy, which our row of energies may not resolve, so at 295 K it may be 10% off or more."]}, "run_times": ["r²SCAN relaxation of the crystal, with a search for lower electronic states, in our DFT code (22 atoms): 802 s on 32 vCPUs (Intel Xeon).", "r²SCAN Fermi sheets at 295 K, with their orbits in a magnetic field, in our DFT code, in which at least one calculation stopped for want of memory: 129 s on 16 vCPUs (AMD EPYC).", "r²SCAN Fermi sheets at 295 K, with their orbits in a magnetic field, in our DFT code (22 atoms): 330 s on 16 vCPUs (Intel Xeon).", "r²SCAN Fermi sheets at 0 K, with their orbits in a magnetic field, in our DFT code, 2 runs (22 atoms): 41 to 63 s each on 16 vCPUs (AMD EPYC, Intel Xeon).", "PBEsol Fermi sheets at 295 K, with their orbits in a magnetic field, in our DFT code, in which at least one calculation stopped for want of memory: 269 s on 16 vCPUs (AMD EPYC).", "PBEsol Fermi sheets at 295 K, with their orbits in a magnetic field, in our DFT code (22 atoms): 293 s on 16 vCPUs (Intel Xeon).", "PBEsol Fermi sheets at 0 K, with their orbits in a magnetic field, in our DFT code (22 atoms): 30 s on 16 vCPUs (Intel Xeon).", "LAK Fermi sheets at 295 K, with their orbits in a magnetic field, in our DFT code, in which at least one calculation stopped for want of memory: 135 s on 16 vCPUs (AMD EPYC).", "LAK Fermi sheets at 295 K, with their orbits in a magnetic field, in our DFT code (22 atoms): 292 s on 16 vCPUs (Intel Xeon).", "LAK Fermi sheets at 0 K, with their orbits in a magnetic field, in our DFT code (22 atoms): 39 s on 16 vCPUs (AMD EPYC).", "HSE06 Fermi sheets at 295 K, with their orbits in a magnetic field, in our DFT code, in which at least one calculation stopped for want of memory: 585 s on 16 vCPUs (AMD EPYC).", "HSE06 Fermi sheets at 295 K, with their orbits in a magnetic field, in our DFT code (22 atoms): 159 s on 16 vCPUs (Intel Xeon).", "HSE06 Fermi sheets at 0 K, with their orbits in a magnetic field, in our DFT code (22 atoms): 199 s on 16 vCPUs (AMD EPYC).", "r²SCAN with spin–orbit coupling Fermi sheets at 295 K, with their orbits in a magnetic field, in our DFT code, in which at least one calculation stopped for want of memory: 445 s on 16 vCPUs (AMD EPYC).", "r²SCAN with spin–orbit coupling Fermi sheets at 295 K, with their orbits in a magnetic field, in our DFT code (22 atoms): 189 s on 16 vCPUs (AMD EPYC).", "r²SCAN with spin–orbit coupling Fermi sheets at 0 K, with their orbits in a magnetic field, in our DFT code (22 atoms): 114 s on 16 vCPUs (AMD EPYC).", "r²SCAN Fermi sheets at 295 K, for the sum over their triangles, in our DFT code, in which at least one calculation stopped for want of memory: 205 s on 16 vCPUs (Intel Xeon).", "r²SCAN Fermi sheets at 295 K, for the sum over their triangles, in our DFT code (22 atoms): 486 s on 32 vCPUs (Intel Xeon).", "PBEsol Fermi sheets at 295 K, for the sum over their triangles, in our DFT code, in which at least one calculation stopped for want of memory: 145 s on 16 vCPUs (AMD EPYC).", "PBEsol Fermi sheets at 295 K, for the sum over their triangles, in our DFT code (22 atoms): 802 s on 32 vCPUs (Intel Xeon).", "LAK Fermi sheets at 295 K, for the sum over their triangles, in our DFT code (22 atoms): 722 s on 16 vCPUs (Intel Xeon).", "HSE06 Fermi sheets at 295 K, for the sum over their triangles, in our DFT code (22 atoms): 756 s on 16 vCPUs (AMD EPYC).", "r²SCAN with spin–orbit coupling Fermi sheets at 295 K, for the sum over their triangles, in our DFT code, in which at least one calculation stopped for want of memory: 264 s on 16 vCPUs (AMD EPYC).", "r²SCAN with spin–orbit coupling Fermi sheets at 295 K, for the sum over their triangles, in our DFT code (22 atoms): 867 s on 32 vCPUs (Intel Xeon)."]}